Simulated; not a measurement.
{"pair": "C–Pt", "atomic_numbers": [6, 78], "series": ["Short-range repulsion between C and another atom", "Short-range repulsion between Pt and another atom"], "about": "The energy of two neutral atoms as they're pushed together, over that of the separate atoms in the same method. It sets how an ion scatters and slows in plasma etching, sputtering and implantation. Each value is that of the lowest electronic state found with the nuclei at rest. A real collision can be too fast to stay in that state, and can eject electrons, and in a solid the neighbours change the last few eV.", "method": "All-electron calculations in PySCF, spin-unrestricted, with scalar relativity (spin-free X2C), Gaussian nuclei, density fitting and no spin–orbit coupling. The basis is Dyall's uncontracted all-electron triple-zeta one, to which we added even-tempered diffuse functions, and d and f functions in its gaps. It has no counterpoise correction. Of the functionals, r²SCAN is the main one, and only ωB97M-V has a term for dispersion.", "search": "At each distance r²SCAN searched the spins and the numbers of filled σ, π, δ and φ orbitals, in the like double-zeta basis, with real orbitals and the symmetry C2v. It moved one electron at a time, tried the neighbouring distances' configurations and orbitals, and tried opposite spins on the two atoms. The other methods ranked up to twelve of its configurations within 2 eV of its lowest, in that basis. Its own lowest few and each of theirs were then run in the triple-zeta basis, where each method gives its lowest. They all start from r²SCAN's orbitals, so they can miss a state that it puts higher or lacks, as where Hartree–Fock would part the two spins further, or slide into another of the same symmetry. No solution's stability was tested, so one may be a saddle point, and too high. For each free atom, up to eight within 2 eV were run in every method. A d-block atom was also run from every high-spin filling of its s and d orbitals, and of their hybrids. Under about 100 eV, Hartree–Fock then made a like search of its own for the pair, and gives the lower of its two results. MP2 and CCSD(T) weren't run on that search's states.", "correlated_methods": "CCSD(T) is unrestricted MP2 in the triple-zeta basis, plus the difference between CCSD(T) and MP2 in the double-zeta one, without its highest empty orbitals. For the pair it's the lowest over the configurations that are lowest in r²SCAN, ωB97M-V or MP2. A run with an amplitude over 0.6 has broken down, and isn't counted, for the pair or for an atom. CCSD(T) also needs the same Hartree–Fock determinant in both bases. So under 100 eV it isn't given where a jump in the difference between their MP2 correlation energies suggests otherwise, as at about 0.2% of points. MP2 and CCSD(T) correlate the outer 36 of the 84 electrons, and are given only at distances where a gap still lies between those and the rest. In MP2 tests of four heavy pairs that freeze shallow shells, that raised the repulsion by up to 4% at 20 to 110 eV, and by up to 16% at a few eV.", "formulas": "ZBL, Kr–C and Molière aren't calculations of this pair. They're the general screened Coulomb formulas that simulators of sputtering and implantation use, with the last two on Firsov's screening length, as in SDTrimSP's manual (Mutzke et al., report IPP 2019-02).", "numerical_checks": "A sample of 89 pairs was searched again, about twice as widely. Atoms with open d shells are the hardest to search, and there is one such atom in 39 of those pairs, and two in 14. Of the sample's 1845 distances, the second search was over 0.05 eV lower at 5 (at worst by 0.08 eV, for Mg–La at 2.2 Å, or 4% of its energy of 2.11 eV), and the first at 4 (at worst by 0.12 eV, for Br–Zr at 2 Å, or 7.1% of its energy of -1.67 eV). At 24 test geometries of 12 pairs, a much finer grid, exact integrals on the same density, and dropping fewer nearly dependent functions each moved r²SCAN's repulsion by at most 0.004 eV, and at most 0.7%.", "lab_check": "This sort of pair hasn't been checked against measurements, which we have only for pairs of noble gases. Pairs of noble gases missed our check against 26 curves of 14 pairs, which were fitted to the scattering of fast beams between 1954 and 1974, and mostly come from one review (Leonas, Sov. Phys. Usp. 15, 266 (1973)). At the middles of those curves, from 0.4 to 78 eV, r²SCAN's closest approach is off by a mean 5.4% (the mark was 5%, the signed mean is +3.7% and the worst 13%), CCSD(T)'s by 5.4% and the ZBL formula's by 9.7%. In its changes between pairs, of a mean 0.61 Å, r²SCAN is off by 21% (the mark was a third), with the right sign in 219 of the 222 over 0.1 Å.", "doubts": ["All the methods lack spin–orbit coupling, which is strong in Pt. In rough tests of six pairs with W, Pt, Pb or Bi (smeared r²SCAN without spin, in the double-zeta basis), it raised the repulsion by 8 to 48% at 2 to 5 eV, and moved it by up to 5% near 35 eV, and by at most 0.6% over 200 eV. So the last few eV are probably too low, and the free atom's spin needn't be the real one's.", "Some of these results are doubtful; see the notes after them."], "free_atoms_in_r²SCAN": {"C": {"spin": 2, "highest_filled_level_eV": -6.57}, "Pt": {"spin": 2, "highest_filled_level_eV": -5.54}}, "energies_eV": [{"distance_Å": 0.2, "r²SCAN": 7374.5, "LDA": 7369.2, "PBE0": 7373.4, "ωB97M-V": 7374.2, "Hartree–Fock": 7371.4, "MP2": 7372.3, "CCSD(T)": 7372.6, "ZBL": 8365.4, "Kr–C": 7793.4, "Molière": 7601.4}, {"distance_Å": 0.25, "r²SCAN": 4534.7, "LDA": 4529.1, "PBE0": 4534.3, "ωB97M-V": 4535.6, "Hartree–Fock": 4534.6, "MP2": 4535.1, "CCSD(T)": 4535.5, "ZBL": 5160.0, "Kr–C": 4805.1, "Molière": 4809.0}, {"distance_Å": 0.3, "r²SCAN": 2966.2, "LDA": 2960.6, "PBE0": 2966.4, "ωB97M-V": 2967.6, "Hartree–Fock": 2969.0, "MP2": 2966.8, "CCSD(T)": 2967.9, "ZBL": 3368.7, "Kr–C": 3136.3, "Molière": 3250.5}, {"distance_Å": 0.35, "r²SCAN": 1999.3, "LDA": 1994.4, "PBE0": 1999.5, "ωB97M-V": 2000.4, "Hartree–Fock": 2001.9, "MP2": 1998.6, "CCSD(T)": 1999.8, "ZBL": 2293.9, "Kr–C": 2131.8, "Molière": 2299.3}, {"distance_Å": 0.4, "r²SCAN": 1385.6, "LDA": 1381.4, "PBE0": 1385.9, "ωB97M-V": 1386.5, "Hartree–Fock": 1387.6, "MP2": 1384.4, "CCSD(T)": 1385.5, "ZBL": 1614.3, "Kr–C": 1494.5, "Molière": 1679.4}, {"distance_Å": 0.45, "r²SCAN": 988.6, "LDA": 984.7, "PBE0": 988.8, "ωB97M-V": 989.4, "Hartree–Fock": 990.4, "MP2": 987.4, "CCSD(T)": 988.3, "ZBL": 1166.6, "Kr–C": 1074.1, "Molière": 1255.2}, {"distance_Å": 0.5, "r²SCAN": 722.9, "LDA": 719.1, "PBE0": 723.1, "ωB97M-V": 723.6, "Hartree–Fock": 724.8, "MP2": 722.0, "CCSD(T)": 722.8, "ZBL": 861.6, "Kr–C": 788.0, "Molière": 954.3}, {"distance_Å": 0.6, "r²SCAN": 403.6, "LDA": 400.2, "PBE0": 403.7, "ωB97M-V": 404.4, "Hartree–Fock": 406.3, "MP2": 403.0, "CCSD(T)": 403.9, "ZBL": 494.8, "Kr–C": 445.8, "Molière": 571.8}, {"distance_Å": 0.7, "r²SCAN": 226.6, "LDA": 223.4, "PBE0": 226.5, "ωB97M-V": 226.9, "Hartree–Fock": 229.4, "MP2": 225.7, "CCSD(T)": 226.6, "ZBL": 299.3, "Kr–C": 265.6, "Molière": 354.1}, {"distance_Å": 0.8, "r²SCAN": 126.2, "LDA": 123.6, "PBE0": 126.2, "ωB97M-V": 126.5, "Hartree–Fock": 128.8, "MP2": 125.4, "CCSD(T)": 126.2, "ZBL": 188.2, "Kr–C": 164.5, "Molière": 224.3}, {"distance_Å": 0.9, "r²SCAN": 69.69, "LDA": 67.34, "PBE0": 69.69, "ωB97M-V": 69.89, "Hartree–Fock": 72.3, "MP2": 68.86, "CCSD(T)": 69.68, "ZBL": 121.9, "Kr–C": 105.0, "Molière": 144.4}, {"distance_Å": 1.0, "r²SCAN": 37.21, "LDA": 35.05, "PBE0": 37.27, "ωB97M-V": 37.44, "Hartree–Fock": 40.15, "MP2": 36.39, "CCSD(T)": 37.27, "ZBL": 80.91, "Kr–C": 68.49, "Molière": 94.16}, {"distance_Å": 1.1, "r²SCAN": 18.11, "LDA": 16.06, "PBE0": 18.25, "ωB97M-V": 18.43, "Hartree–Fock": 21.53, "MP2": 17.22, "CCSD(T)": 18.22, "ZBL": 54.81, "Kr–C": 45.46, "Molière": 62.03}, {"distance_Å": 1.2, "r²SCAN": 6.74, "LDA": 4.768, "PBE0": 6.965, "ωB97M-V": 7.166, "Hartree–Fock": 10.65, "MP2": 5.672, "CCSD(T)": 6.864, "ZBL": 37.8, "Kr–C": 30.58, "Molière": 41.2}, {"distance_Å": 1.3, "r²SCAN": 0.024, "LDA": -1.878, "PBE0": 0.332, "ωB97M-V": 0.571, "Hartree–Fock": 4.366, "MP2": -1.262, "CCSD(T)": 0.137, "ZBL": 26.49, "Kr–C": 20.78, "Molière": 27.56}, {"distance_Å": 1.4, "r²SCAN": -3.786, "LDA": -5.623, "PBE0": -3.405, "ωB97M-V": -3.13, "Hartree–Fock": 0.887, "MP2": -5.27, "CCSD(T)": -3.707, "ZBL": 18.84, "Kr–C": 14.24, "Molière": 18.54}, {"distance_Å": 1.5, "r²SCAN": -5.758, "LDA": -7.536, "PBE0": -5.317, "ωB97M-V": -5.011, "Hartree–Fock": -0.863, "MP2": -7.339, "CCSD(T)": -5.726, "ZBL": 13.58, "Kr–C": 9.828, "Molière": 12.54}], "closest_approach": {"about": "The turning point of a head-on collision with that energy in the centre-of-mass frame, by interpolating each method's energies.", "values": [{"energy_eV": 1, "distance_Å": {"r²SCAN": 1.281, "LDA": 1.25, "PBE0": 1.287, "ωB97M-V": 1.291, "Hartree–Fock": 1.396, "MP2": 1.261, "CCSD(T)": 1.284, "ZBL": 2.448, "Kr–C": 2.144, "Molière": 2.17}, "formulas'_errors_in_%_of_r²SCAN's_distance": {"ZBL": 91.1, "Kr–C": 67.3, "Molière": 69.4}, "of_the_methods_but_Hartree–Fock": {"spread_in_%_of_r²SCAN's_distance": 3.2, "against_ZBL": "all stop the atoms closer together"}}, {"energy_eV": 3, "distance_Å": {"r²SCAN": 1.249, "LDA": 1.222, "PBE0": 1.253, "ωB97M-V": 1.256, "Hartree–Fock": 1.332, "MP2": 1.233, "CCSD(T)": 1.251, "ZBL": 2.016, "Kr–C": 1.829, "Molière": 1.875}, "formulas'_errors_in_%_of_r²SCAN's_distance": {"ZBL": 61.4, "Kr–C": 46.5, "Molière": 50.1}, "of_the_methods_but_Hartree–Fock": {"spread_in_%_of_r²SCAN's_distance": 2.8, "against_ZBL": "all stop the atoms closer together"}}, {"energy_eV": 10, "distance_Å": {"r²SCAN": 1.166, "LDA": 1.147, "PBE0": 1.167, "ωB97M-V": 1.169, "Hartree–Fock": 1.208, "MP2": 1.156, "CCSD(T)": 1.167, "ZBL": 1.597, "Kr–C": 1.495, "Molière": 1.558}, "formulas'_errors_in_%_of_r²SCAN's_distance": {"ZBL": 37.0, "Kr–C": 28.3, "Molière": 33.7}, "of_the_methods_but_Hartree–Fock": {"spread_in_%_of_r²SCAN's_distance": 1.9, "against_ZBL": "all stop the atoms closer together"}}, {"energy_eV": 30, "distance_Å": {"r²SCAN": 1.032, "LDA": 1.022, "PBE0": 1.032, "ωB97M-V": 1.033, "Hartree–Fock": 1.048, "MP2": 1.028, "CCSD(T)": 1.032, "ZBL": 1.265, "Kr–C": 1.205, "Molière": 1.279}, "formulas'_errors_in_%_of_r²SCAN's_distance": {"ZBL": 22.5, "Kr–C": 16.8, "Molière": 23.9}, "of_the_methods_but_Hartree–Fock": {"spread_in_%_of_r²SCAN's_distance": 1.1, "against_ZBL": "all stop the atoms closer together"}}, {"energy_eV": 100, "distance_Å": {"r²SCAN": 0.84, "LDA": 0.835, "PBE0": 0.84, "ωB97M-V": 0.84, "Hartree–Fock": 0.844, "MP2": 0.838, "CCSD(T)": 0.839, "ZBL": 0.948, "Kr–C": 0.911, "Molière": 0.986}, "formulas'_errors_in_%_of_r²SCAN's_distance": {"ZBL": 12.9, "Kr–C": 8.5, "Molière": 17.4}, "of_the_methods_but_Hartree–Fock": {"spread_in_%_of_r²SCAN's_distance": 0.5, "against_ZBL": "all stop the atoms closer together"}}, {"energy_eV": 300, "distance_Å": {"r²SCAN": 0.651, "LDA": 0.649, "PBE0": 0.651, "ωB97M-V": 0.652, "Hartree–Fock": 0.653, "MP2": 0.651, "CCSD(T)": 0.651, "ZBL": 0.7, "Kr–C": 0.676, "Molière": 0.736}, "formulas'_errors_in_%_of_r²SCAN's_distance": {"ZBL": 7.4, "Kr–C": 3.7, "Molière": 13.0}, "of_the_methods_but_Hartree–Fock": {"spread_in_%_of_r²SCAN's_distance": 0.3, "against_ZBL": "all stop the atoms closer together"}}, {"energy_eV": 1000, "distance_Å": {"r²SCAN": 0.4482, "LDA": 0.4476, "PBE0": 0.4483, "ωB97M-V": 0.4484, "Hartree–Fock": 0.4485, "MP2": 0.448, "CCSD(T)": 0.4482, "ZBL": 0.475, "Kr–C": 0.4613, "Molière": 0.4913}, "formulas'_errors_in_%_of_r²SCAN's_distance": {"ZBL": 6.0, "Kr–C": 2.9, "Molière": 9.6}, "of_the_methods_but_Hartree–Fock": {"spread_in_%_of_r²SCAN's_distance": 0.2, "against_ZBL": "all stop the atoms closer together"}}, {"energy_eV": 3000, "distance_Å": {"r²SCAN": 0.2986, "LDA": 0.2984, "PBE0": 0.2986, "ωB97M-V": 0.2987, "Hartree–Fock": 0.2987, "MP2": 0.2986, "CCSD(T)": 0.2987, "ZBL": 0.3146, "Kr–C": 0.3055, "Molière": 0.3111}, "formulas'_errors_in_%_of_r²SCAN's_distance": {"ZBL": 5.3, "Kr–C": 2.3, "Molière": 4.2}, "of_the_methods_but_Hartree–Fock": {"spread_in_%_of_r²SCAN's_distance": 0.1, "against_ZBL": "all stop the atoms closer together"}}]}, "momentum_transfer_cross_section": {"about": "The classical scattering integral of 1 − cos θ over the impact area, at that energy in the centre-of-mass frame, by our own quadrature. A calculated curve counts only where it's positive, so the pair's attraction is left out. The nuclear stopping is the energy that the moving atom loses to one at rest, integrated over the impact area, and so is that area times half its loss in a head-on collision. It's for the elements' mean masses, and leaves out electronic stopping.", "values": [{"energy_eV": 100, "area_Å²": {"r²SCAN": 2.57, "LDA": 2.54, "PBE0": 2.57, "ωB97M-V": 2.57, "Hartree–Fock": 2.59, "MP2": 2.56, "CCSD(T)": 2.57, "ZBL": 3.38, "Kr–C": 3.12, "Molière": 3.6}, "formulas'_errors_in_%_of_r²SCAN's_area": {"ZBL": 31.5, "Kr–C": 21.3, "Molière": 40.3}, "nuclear_stopping": {"C on Pt": {"energy_in_the_laboratory_eV": 106, "eV_Å²": {"r²SCAN": 29.8, "ZBL": 39.2}}, "Pt on C": {"energy_in_the_laboratory_eV": 1724, "eV_Å²": {"r²SCAN": 484.0, "ZBL": 637.0}}}}, {"energy_eV": 300, "area_Å²": {"r²SCAN": 1.62, "LDA": 1.61, "PBE0": 1.62, "ωB97M-V": 1.62, "Hartree–Fock": 1.62, "MP2": 1.61, "CCSD(T)": 1.62, "ZBL": 1.91, "Kr–C": 1.78, "Molière": 2.1}, "formulas'_errors_in_%_of_r²SCAN's_area": {"ZBL": 18.0, "Kr–C": 9.8, "Molière": 30.2}, "nuclear_stopping": {"C on Pt": {"energy_in_the_laboratory_eV": 318, "eV_Å²": {"r²SCAN": 56.2, "ZBL": 66.4}}, "Pt on C": {"energy_in_the_laboratory_eV": 5173, "eV_Å²": {"r²SCAN": 914.0, "ZBL": 1080.0}}}}, {"energy_eV": 1000, "area_Å²": {"r²SCAN": 0.825, "LDA": 0.822, "PBE0": 0.825, "ωB97M-V": 0.825, "Hartree–Fock": 0.825, "MP2": 0.824, "CCSD(T)": 0.825, "ZBL": 0.922, "Kr–C": 0.867, "Molière": 1.01}, "formulas'_errors_in_%_of_r²SCAN's_area": {"ZBL": 11.8, "Kr–C": 5.1, "Molière": 22.6}, "nuclear_stopping": {"C on Pt": {"energy_in_the_laboratory_eV": 1062, "eV_Å²": {"r²SCAN": 95.7, "ZBL": 107.0}}, "Pt on C": {"energy_in_the_laboratory_eV": 17242, "eV_Å²": {"r²SCAN": 1550.0, "ZBL": 1740.0}}}}, {"energy_eV": 3000, "area_Å²": {"r²SCAN": 0.386, "LDA": 0.385, "PBE0": 0.386, "ωB97M-V": 0.386, "Hartree–Fock": 0.386, "MP2": 0.386, "CCSD(T)": 0.386, "ZBL": 0.427, "Kr–C": 0.404, "Molière": 0.44}, "formulas'_errors_in_%_of_r²SCAN's_area": {"ZBL": 10.8, "Kr–C": 4.7, "Molière": 14.0}, "nuclear_stopping": {"C on Pt": {"energy_in_the_laboratory_eV": 3185, "eV_Å²": {"r²SCAN": 134.0, "ZBL": 149.0}}, "Pt on C": {"energy_in_the_laboratory_eV": 51726, "eV_Å²": {"r²SCAN": 2180.0, "ZBL": 2420.0}}}}]}, "electronic_states": {"about": "In r²SCAN. The screening is the energy as a share of the bare nuclei's repulsion. The spin is the excess of electrons with one spin over those with the other, or 2S. Where S² is well over S(S + 1), the determinant mixes several spin states, and its spin needn't be the true ground state's. Other methods' spins are given where their lowest configuration's differs. A dipole is positive if the second atom's end is. The next configuration's energy is over the lowest's, and is given only where one that was run lies within 1 eV. It has to differ in its numbers of σ, π, δ or φ electrons, or of doubly filled orbitals.", "values": [{"distance_Å": 0.2, "screening": 0.219, "electrons": "30 σ, 34 π, 16 δ, 4 φ", "spin": 2, "S²": 2.01, "highest_filled_level_eV": -5.73, "dipole_D": -0.62, "starts_tried": 9}, {"distance_Å": 0.25, "screening": 0.168, "electrons": "30 σ, 34 π, 16 δ, 4 φ", "spin": 2, "S²": 2.01, "highest_filled_level_eV": -5.68, "dipole_D": -1.01, "starts_tried": 10}, {"distance_Å": 0.3, "screening": 0.132, "electrons": "30 σ, 34 π, 16 δ, 4 φ", "spin": 2, "S²": 2.02, "highest_filled_level_eV": -5.34, "dipole_D": -1.4, "starts_tried": 10}, {"distance_Å": 0.35, "screening": 0.104, "electrons": "30 σ, 34 π, 16 δ, 4 φ", "spin": 2, "S²": 2.02, "highest_filled_level_eV": -4.95, "dipole_D": -1.15, "starts_tried": 10}, {"distance_Å": 0.4, "screening": 0.0822, "electrons": "30 σ, 34 π, 16 δ, 4 φ", "spin": 2, "S²": 2.03, "highest_filled_level_eV": -4.74, "dipole_D": -0.78, "starts_tried": 10}, {"distance_Å": 0.45, "screening": 0.066, "electrons": "30 σ, 34 π, 16 δ, 4 φ", "spin": 2, "S²": 2.03, "highest_filled_level_eV": -4.63, "dipole_D": -0.6, "starts_tried": 10}, {"distance_Å": 0.5, "screening": 0.0536, "electrons": "30 σ, 34 π, 16 δ, 4 φ", "spin": 2, "S²": 2.02, "highest_filled_level_eV": -4.53, "dipole_D": -0.49, "starts_tried": 11}, {"distance_Å": 0.6, "screening": 0.0359, "electrons": "31 σ, 33 π, 16 δ, 4 φ", "spin": 2, "S²": 2.0, "highest_filled_level_eV": -3.68, "dipole_D": -2.86, "starts_tried": 15}, {"distance_Å": 0.7, "screening": 0.0235, "electrons": "32 σ, 32 π, 16 δ, 4 φ", "spin": 0, "S²": 0.0, "highest_filled_level_eV": -3.72, "dipole_D": -5.27, "next_configuration_eV": 0.82, "starts_tried": 9}, {"distance_Å": 0.8, "screening": 0.015, "electrons": "32 σ, 32 π, 16 δ, 4 φ", "spin": 0, "S²": 0.0, "highest_filled_level_eV": -4.39, "dipole_D": -3.8, "starts_tried": 7}, {"distance_Å": 0.9, "screening": 0.00931, "electrons": "32 σ, 32 π, 16 δ, 4 φ", "spin": 0, "S²": 0.0, "highest_filled_level_eV": -4.71, "dipole_D": -2.74, "starts_tried": 7}, {"distance_Å": 1.0, "screening": 0.00552, "electrons": "32 σ, 32 π, 16 δ, 4 φ", "spin": 0, "S²": 0.0, "highest_filled_level_eV": -5.02, "dipole_D": -1.81, "starts_tried": 7}, {"distance_Å": 1.1, "screening": 0.00296, "electrons": "32 σ, 32 π, 16 δ, 4 φ", "spin": 0, "S²": 0.0, "highest_filled_level_eV": -5.32, "dipole_D": -1.0, "starts_tried": 7}, {"distance_Å": 1.2, "screening": 0.0012, "electrons": "32 σ, 32 π, 16 δ, 4 φ", "spin": 0, "S²": 0.0, "highest_filled_level_eV": -5.59, "dipole_D": -0.33, "starts_tried": 24}, {"distance_Å": 1.3, "screening": 4.59e-06, "electrons": "32 σ, 32 π, 16 δ, 4 φ", "spin": 0, "S²": 0.0, "highest_filled_level_eV": -5.82, "dipole_D": 0.21, "starts_tried": 24}, {"distance_Å": 1.4, "screening": -0.000787, "electrons": "32 σ, 32 π, 16 δ, 4 φ", "spin": 0, "S²": 0.0, "highest_filled_level_eV": -6.0, "dipole_D": 0.62, "starts_tried": 26}, {"distance_Å": 1.5, "screening": -0.00128, "electrons": "32 σ, 32 π, 16 δ, 4 φ", "spin": 0, "S²": 0.0, "highest_filled_level_eV": -6.13, "dipole_D": 0.91, "starts_tried": 26}]}, "convergence_with_the_basis": [{"distance_Å": 0.3, "r²SCAN_eV": {"double_zeta": 2981.0, "triple_zeta": 2966.2, "quadruple_zeta": 2964.5}, "triple_over_quadruple_in_%": 0.1}, {"distance_Å": 0.7, "r²SCAN_eV": {"double_zeta": 230.7, "triple_zeta": 226.6, "quadruple_zeta": 225.8}, "triple_over_quadruple_in_%": 0.3}, {"distance_Å": 1.0, "r²SCAN_eV": {"double_zeta": 38.87, "triple_zeta": 37.21, "quadruple_zeta": 36.93}, "triple_over_quadruple_in_%": 0.8}, {"distance_Å": 1.2, "r²SCAN_eV": {"double_zeta": 7.508, "triple_zeta": 6.74, "quadruple_zeta": 6.634}, "triple_over_quadruple_in_%": 1.6}], "against_VASP": {"about": "How close VASP's PAW files can come. These are other runs than those above: r²SCAN without spin and with Fermi smearing of 0.3 eV, for the pair and its atoms, so that both codes treat spin and occupations alike. The values are free energies. VASP had its PBE-made files, a cubic box of 11 Å and the stated cutoff. Its error is against PySCF with all electrons, and includes those of its frozen cores, its overlapping spheres, its cutoff and its box, and that of PySCF's basis. The box's reached 3.5% in tests with Cs, at 3 eV. VASP's error is given as a percentage only where the all-electron repulsion is over 3 eV. A null is a run that didn't converge or finish, as VASP's may not where its spheres overlap far.", "values": [{"distance_Å": 0.8, "all_electrons_eV": 125.4, "VASP_eV": {"C and Pt at 400 eV": 99.17, "C and Pt_pv at 400 eV": 130.1, "C_h_GW and Pt_sv_GW at 900 eV": 114.5}, "error_in_%": {"C and Pt at 400 eV": -20.9, "C and Pt_pv at 400 eV": 3.8, "C_h_GW and Pt_sv_GW at 900 eV": -8.7}}, {"distance_Å": 0.9, "all_electrons_eV": 68.84, "VASP_eV": {"C and Pt at 400 eV": 60.66, "C and Pt_pv at 400 eV": 74.52, "C_h_GW and Pt_sv_GW at 900 eV": 66.34}, "error_in_%": {"C and Pt at 400 eV": -11.9, "C and Pt_pv at 400 eV": 8.3, "C_h_GW and Pt_sv_GW at 900 eV": -3.6}}, {"distance_Å": 1.0, "all_electrons_eV": 36.37, "VASP_eV": {"C and Pt at 400 eV": 35.08, "C and Pt_pv at 400 eV": 40.34, "C_h_GW and Pt_sv_GW at 900 eV": 36.4}, "error_in_%": {"C and Pt at 400 eV": -3.5, "C and Pt_pv at 400 eV": 10.9, "C_h_GW and Pt_sv_GW at 900 eV": 0.1}}, {"distance_Å": 1.1, "all_electrons_eV": 17.27, "VASP_eV": {"C and Pt at 400 eV": 18.05, "C and Pt_pv at 400 eV": 19.46, "C_h_GW and Pt_sv_GW at 900 eV": 17.72}, "error_in_%": {"C and Pt at 400 eV": 4.5, "C and Pt_pv at 400 eV": 12.7, "C_h_GW and Pt_sv_GW at 900 eV": 2.6}}, {"distance_Å": 1.2, "all_electrons_eV": 5.898, "VASP_eV": {"C and Pt at 400 eV": 6.901, "C and Pt_pv at 400 eV": 6.916, "C_h_GW and Pt_sv_GW at 900 eV": 6.22}, "error_in_%": {"C and Pt at 400 eV": 17.0, "C and Pt_pv at 400 eV": 17.3, "C_h_GW and Pt_sv_GW at 900 eV": 5.5}}, {"distance_Å": 1.3, "all_electrons_eV": -0.819, "VASP_eV": {"C and Pt at 400 eV": -0.117, "C and Pt_pv at 400 eV": -0.39, "C_h_GW and Pt_sv_GW at 900 eV": -0.659}}, {"distance_Å": 1.4, "all_electrons_eV": -4.632, "VASP_eV": {"C and Pt at 400 eV": -4.23, "C and Pt_pv at 400 eV": -4.446, "C_h_GW and Pt_sv_GW at 900 eV": -4.557}}, {"distance_Å": 1.5, "all_electrons_eV": -6.609, "VASP_eV": {"C and Pt at 400 eV": -6.384, "C and Pt_pv at 400 eV": -6.516, "C_h_GW and Pt_sv_GW at 900 eV": -6.563}}, {"distance_Å": 1.6, "all_electrons_eV": -7.43, "VASP_eV": {"C and Pt at 400 eV": -7.292, "C and Pt_pv at 400 eV": -7.378, "C_h_GW and Pt_sv_GW at 900 eV": -7.391}}, {"distance_Å": 1.8, "all_electrons_eV": -7.223, "VASP_eV": {"C and Pt at 400 eV": -7.152, "C and Pt_pv at 400 eV": -7.204, "C_h_GW and Pt_sv_GW at 900 eV": -7.186}}, {"distance_Å": 2.0, "all_electrons_eV": -6.029, "VASP_eV": {"C and Pt at 400 eV": -5.984, "C and Pt_pv at 400 eV": -6.013, "C_h_GW and Pt_sv_GW at 900 eV": -5.998}}]}, "notes_on_the_results": {"doubts": ["At 1.4, 1.5 Å MP2 is over 1.5 eV and over 10% from CCSD(T), so its second order isn't enough there."]}, "run_times": ["a free atom's levels in PySCF, in r²SCAN and then Hartree–Fock, to choose its frozen core, 2 runs (1 atoms): 2 to 10 s each on 16 vCPUs (AMD EPYC).", "all-electron runs of a free atom in PySCF: a search of its configurations in r²SCAN, and then LDA, PBE0, ωB97M-V, Hartree–Fock, MP2 and CCSD(T), 2 runs (1 atoms): 6 to 346 s each on 16 vCPUs (AMD EPYC).", "all-electron runs of the pair at each distance in PySCF: a search of its configurations in r²SCAN, and then LDA, PBE0, ωB97M-V, Hartree–Fock, MP2 and CCSD(T) (2 atoms): 2,297 s on 32 vCPUs (AMD EPYC).", "a search of the pair's configurations, in all-electron Hartree–Fock in PySCF (2 atoms): 449 s on 16 vCPUs (AMD EPYC).", "all-electron runs of a free atom in PySCF, from each high-spin filling of its s and d orbitals: r²SCAN, LDA, PBE0, ωB97M-V, Hartree–Fock, MP2 and CCSD(T) (1 atoms): 615 s on 16 vCPUs (AMD EPYC).", "all-electron r²SCAN single points without spin in PySCF, of the pair and its atoms (2 atoms): 86 s on 16 vCPUs (AMD EPYC)."]}